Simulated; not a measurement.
{"formula": "Cs4TlCe3Se8", "space_group": "R-3m", "property": "electric field gradients and quadrupole couplings", "method": {"name": "r²SCAN+rVV10", "program": "dft", "known_error": "In our tests on 74 crystals, none a known magnet or with a U, 83 quadrupole couplings lay typically 10% from the measured ones, but small ones can be far off, and in four salts with nearly degenerate d orbitals Fe's Mössbauer splittings were mostly 1.6 to 3 times too large."}, "notes": ["The gradients are for atoms at rest. Vzz is the tensor's principal value of largest size. A coupling is the size of eQVzz/h, for the isotope's tabulated quadrupole moment Q (Stone, IAEA, INDC(NDS)-0833, 2021). A site's number counts its element's sites in the structure's order.", "Spin–orbit coupling is left out, which can move the gradients at and beside Tl and Ce. In our tests it moved some heavy elements' by next to nothing, and Bi's in Bi₂Se₃ by over half.", "We haven't compared a gradient at Tl with measurement, so the known error doesn't cover it.", "The gradients are those of the magnetic state, whose order, uneven filling of the orbitals or slight distortion can give a site a gradient or an asymmetry that the structure's symmetry forbids. Where it makes a site's atoms differ, the largest is given. An NQR line leaves out the hyperfine field of that order, which would split it.", "The remaining notes are on the crystal's structure and ground state.", "r²SCAN leaves the 4f electron of trivalent Ce at the Fermi level, which can make an insulator a metal. A partly filled 4f shell has several states in r²SCAN, and a calculation can end in one that is up to 0.1 eV per atom above the lowest.", "r²SCAN+rVV10 can give a metal moments that are too large, or that the real one lacks, and can choose the wrong order."], "caution": "Some of these results are doubtful; see the notes after them.", "values": {"sites": {"Cs1": {"Vzz_1e21_V_per_m2": -15.1, "asymmetry": 0.0, "Vzz_axis": "along c", "isotope": "133Cs", "quadrupole_coupling_size_MHz": 1.25, "highest_NQR_line_MHz": 0.269}, "Cs2": {"Vzz_1e21_V_per_m2": -12.4, "asymmetry": 0.11, "Vzz_axis": "along c", "isotope": "133Cs", "quadrupole_coupling_size_MHz": 1.03, "highest_NQR_line_MHz": 0.22}, "Tl": {"Vzz_1e21_V_per_m2": 2.39, "asymmetry": 0.0}, "Ce": {"Vzz_1e21_V_per_m2": null}, "Se1": {"Vzz_1e21_V_per_m2": -0.41, "asymmetry": 0.0}, "Se2": {"Vzz_1e21_V_per_m2": 10.4, "asymmetry": 0.01}}}, "structure": {"cell": {"a": 8.739, "c": 24.903}, "sites": [["Cs", "3a", 0, 0, 0], ["Cs", "9e", 0.5, 0, 0], ["Tl", "3b", 0, 0, 0.5], ["Ce", "9d", 0.5, 0, 0.5], ["Se", "6c", 0, 0, 0.2302], ["Se", "18h", 0.1613, 0.8387, 0.1032]], "relaxed_in": "r²SCAN+rVV10", "starting_structure": "a calculated one from the Alexandria database"}, "ground_state": {"method": "r²SCAN+rVV10", "program": "dft", "energy_above_hull_meV_per_atom": 39, "magnetic_order": "ferromagnetic", "kind_of_order_is_decided_in_this_method": false}, "notes_on_the_results": {"notes": ["In 10²¹ V/m², Vzz comes out as +4.78 (asymmetry 0.02) at Ce. That isn't given as a value, since the f shell may be partly filled, and this calculation can't be relied on for which of its orbitals are filled.", "At Tl, Se1 and Se2, a coarser mesh of k-points may change the gradient by up to a quarter, or by 0.04 × 10²¹ V/m² where it is small.", "The remaining notes are on the crystal's structure and ground state.", "The magnetic order is undecided, since the lowest states are too close to rank with confidence.", "The ground state's Fermi level lies about 0.2 eV below a gap of about 0.5 eV, with 2 holes between them for every 16 atoms."]}, "run_times": {"this_property": ["r²SCAN+rVV10 single point with electric field gradients, 2 runs (16 atoms, spin-polarised): 3.4 min (196 k-points) and 4.6 min (432 k-points) on 16 vCPUs (Intel Xeon)."]}}